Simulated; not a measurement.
{"formula": "SrCuVO4(OH)", "space_group": "P2_12_12_1", "property": "orbital make-up of the electronic states", "method": {"name": "r²SCAN+U (U = 3 eV on Cu and 1 eV on V), with Löwdin's projections of the states", "program": "our DFT code", "known_error": "In our tests on eleven compounds of Cr to Ni, VASP's U, which acts on other orbitals than our DFT code's, gave the d states 1 to 9 points more of the valence edge, in one made the lowest empty state another band's, and moved the d states' centre up by up to 0.4 eV and the anion's p down by up to 0.6 in the five where those were compared, while another choice of orbitals often changes a share by 10 to 60% of itself."}, "notes": ["Our DFT code projects the states on free atoms' orbitals, made orthogonal by Löwdin's method, and our own script averages over energy, so counts and shares are approximate.", "A shell's centre is the mean energy of the middle 80% of its filled states, over all its element's atoms, and its marks are the means around their 10% and 90% points. Its count includes its share of the bonds, so a formally empty shell has one too.", "What a shell has below the lowest energy that is counted, as in the 2s bands of N, O and F, is left out, so its count can be short.", "Energies are from the valence-band top, and states are counted down to −12 eV. A shell may have gaps between its marks, so its centre is a mean and needn't be a level. Weight in a distant band can pull a mark far out, and the centre too.", "The U lowers the filled states of the shell that it acts on and raises the empty ones, so these figures depend on its size.", "The shares of the highest filled and the lowest empty state are means over any states that are degenerate with them. Those within 0.3 eV can differ, since a flatter band nearby can outweigh that state.", "The rest of the states lies in shells that aren't named, such as most elements' outer s, or in no orbital, as between the atoms. Most metals' empty p shells aren't projected on, so their neighbours' counts and shares take in part of that weight.", "The empty d shell of Sr is projected on for the shares, and not for the counts.", "The d shell of Sr is wide enough to take in part of the neighbours' states, so its weight in the filled states can be too high.", "The remaining notes are on the crystal's structure and ground state.", "In our tests on ten oxides and oxychlorides of divalent Cu, the gap in r²SCAN with a U missed measured ones by 0.4 eV on average, and was from 1.0 too narrow to 0.4 too wide.", "r²SCAN+U can choose the wrong magnetic order, or give one to a crystal that really has none."], "caution": "The crystal's structure or ground state is in some doubt; see the notes after the results.", "structure": {"cell": {"a": 5.886, "b": 7.553, "c": 9.631}, "sites": [["Sr", "4a", 0.0231, 0.1347, 0.1735], ["Cu", "4a", 0.2499, 0.2536, 0.4996], ["V", "4a", 0.0109, 0.6105, 0.6696], ["O", "4a", 0.0026, 0.1085, 0.4391], ["O", "4a", 0.0041, 0.9283, 0.9468], ["O", "4a", 0.0573, 0.7879, 0.5654], ["O", "4a", 0.2351, 0.1343, 0.7398], ["O", "4a", 0.239, 0.6052, 0.7776], ["H", "4a", 0.0111, 0.9959, 0.4897]], "relaxed_in": "r²SCAN+U (U = 3 eV on Cu and 1 eV on V)", "starting_structure": "a calculated one from the Materials Project"}, "values": {"filled_shells": {"Cu 3d": {"electrons_per_atom": 9.2, "centre_eV": -3.11, "lower_mark_eV": -5.3, "upper_mark_eV": -1.1}, "V 3d": {"electrons_per_atom": 2.9, "centre_eV": -3.25, "lower_mark_eV": -4.2, "upper_mark_eV": -2.0}, "O 2p": {"electrons_per_atom": 5.0, "centre_eV": -2.46, "lower_mark_eV": -4.9, "upper_mark_eV": -0.8}, "H 1s": {"electrons_per_atom": 0.3, "centre_eV": -6.24, "lower_mark_eV": -7.1, "upper_mark_eV": -3.3}}, "shares_within_0.3_eV_of_the_valence_band_top_percent": {"O 2p": 70, "Cu 3d": 25, "V 3d": 2, "Sr 4d": 1, "the rest": 3}, "shares_within_0.3_eV_of_the_conduction_band_bottom_percent": {"Cu 3d": 62, "O 2p": 22, "V 3d": 9, "Sr 4d": 1, "the rest": 6}, "shares_of_the_highest_filled_state_percent": {"O 2p": 68, "Cu 3d": 28, "V 3d": 1, "Sr 4d": 1, "the rest": 3}, "shares_of_the_lowest_empty_state_percent": {"Cu 3d": 65, "O 2p": 16, "V 3d": 10, "the rest": 8}}, "ground_state": {"method": "r²SCAN+U", "program": "our DFT code", "energy_above_hull_meV_per_atom": 0, "magnetic_order": "antiferromagnetic"}, "notes_on_the_results": {"notes": ["The remaining notes are on the crystal's structure and ground state.", "The electrons with a U may settle in several states, and this is the lowest that a search found in this cell."]}, "run_times": {"this_property": ["Our DFT code, r²SCAN+U single point with density of states, 2 runs (72 atoms, 36 k-points, 240-point k-mesh for the density of states, spin-polarised): 33 min each on 16 vCPUs (AMD EPYC).", "Of these, the runs added for the analysis of the shells (methods run: r²SCAN+U) used 8.9 vCPU-hours.", "Of these, the runs added for the analysis of the band edges (methods run: r²SCAN+U) used 8.9 vCPU-hours.", "A calculation may also rest on runs that weren't added for it."]}}